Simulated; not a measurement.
{"formula": "YScCu2Si2", "space_group": "P-3m1", "property": "orbital make-up of the electronic states", "method": {"name": "r²SCAN, with Löwdin's projections of the states", "program": "our DFT code", "known_error": "In our tests on 61 crystals, our DFT code and VASP agreed within 0.05 eV on a centre and 1 point on a share nine times in ten, but another choice of orbitals often changes a share by 10 to 60% of itself, and typically moves a centre by 0.1 eV, or by 0.3 for an early metal's d and 0.7 for a metal's p."}, "notes": ["Our DFT code projects the states on free atoms' orbitals, made orthogonal by Löwdin's method, and our own script averages over energy, so counts and shares are approximate.", "A shell's centre is the mean energy of the middle 80% of its filled states, over all its element's atoms, and its marks are the means around their 10% and 90% points. Its count includes its share of the bonds, so a formally empty shell has one too.", "Energies are from the Fermi level, and states are counted down to −12 eV, or −17 for Y 4d, Sc 3d and Si 3p. A shell may have gaps between its marks, so its centre is a mean and needn't be a level. Weight in a distant band can pull a mark far out, and the centre too.", "Densities of states are of both spins, and are converged to about 5%, except beside narrow peaks and in dips. Those at the Fermi level are averaged over about 0.1 eV, so beside a steep edge they take in its tail.", "The rest of the states lies in shells that aren't named, such as most elements' outer s, or in no orbital, as between the atoms. Most metals' empty p shells aren't projected on, so their neighbours' counts and shares take in part of that weight.", "The d shells of Y and Sc are wide enough to take in part of the neighbours' states, so their weight in the filled states and at the Fermi level can be too high."], "structure": {"cell": {"a": 4.076, "c": 7.153}, "sites": [["Y", "1a", 0, 0, 0], ["Sc", "1b", 0, 0, 0.5], ["Cu", "2d", "1/3", "2/3", 0.2816], ["Si", "2d", "1/3", "2/3", 0.7326]], "relaxed_in": "r²SCAN", "starting_structure": "a calculated one from the Alexandria database"}, "values": {"filled_shells": {"Y 4d": {"electrons_per_atom": 2.1, "centre_eV": -2.67, "lower_mark_eV": -7.3, "upper_mark_eV": -0.6}, "Sc 3d": {"electrons_per_atom": 1.9, "centre_eV": -2.47, "lower_mark_eV": -6.5, "upper_mark_eV": -0.5}, "Cu 3d": {"electrons_per_atom": 9.7, "centre_eV": -3.74, "lower_mark_eV": -4.5, "upper_mark_eV": -2.7}, "Si 3p": {"electrons_per_atom": 3.5, "centre_eV": -2.92, "lower_mark_eV": -5.3, "upper_mark_eV": -0.8}}, "states_at_the_fermi_level_per_eV_per_atom": 0.34, "mean_states_per_eV_per_atom_in_ranges_from_the_fermi_level": {"−1.5 to 0 eV": 0.48, "−0.3 to 0 eV": 0.21, "0 to 0.3 eV": 0.53, "0 to 1.5 eV": 0.44}, "shares_at_the_fermi_level_percent": {"Sc 3d": 33, "Y 4d": 29, "Si 3p": 16, "Cu 3d": 9, "the rest": 12}, "states_at_the_fermi_level_per_eV_per_atom_of_its_element": {"Y 4d": 0.61, "Sc 3d": 0.68, "Cu 3d": 0.094, "Si 3p": 0.17}}, "ground_state": {"method": "r²SCAN", "program": "our DFT code", "energy_above_hull_meV_per_atom": 14, "magnetic_order": "none"}, "notes_on_the_results": {"notes": ["Within 1.5 eV of the Fermi level the density of states, per eV and atom and averaged over about 0.1 eV, is highest (0.68) at −1.40 eV. Within 1.5 eV of the Fermi level it is lowest (0.17) at −0.25 eV."]}, "run_times": {"this_property": ["Our DFT code, r²SCAN single point with density of states (6 atoms, 500 k-points, 3,249-point k-mesh for the density of states): 10 s on 16 vCPUs (AMD EPYC)."]}}